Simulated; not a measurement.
{"fragment": "Rh(CH3NC(CH3)NCH2)(CO)2", "formula": "RhC6H8N2O2", "face": "Rh(111)", "about": "Part of a network of reactions for the thermal atomic layer deposition of Rh on itself. The slab was cut from the crystal at rev-vdW-DF2's lattice (a = 3.811 Å), and is 6.6 Å thick, with its lowest 50% of atoms held. In rev-vdW-DF2's tests of this slab with Cl, CO and an adatom, a finer k-mesh than the energies' moved an energy of adsorption by up to 0.01 eV (0.6%), a wider cell (where the site was the same) by 0.04 eV (2.1%), and more held layers by 0.06 eV (3.0%), where the percentages are of those energies' mean size. The clean slab has no moment in rev-vdW-DF2, but r²SCAN+rVV10 has a magnetic state that is 3 meV an atom lower, which isn't used.", "method": "Plane-wave PAW DFT. rev-vdW-DF2 made the structures and vibrations, from starts that learned potentials proposed, and r²SCAN+rVV10, optB88-vdW and RPBE are single points on those structures. optB88-vdW is close kin to rev-vdW-DF2, so their agreement shows little, and RPBE has no dispersion, so it binds large fragments too weakly. A star marks what is adsorbed. Each fragment is alone in its cell on a clean face, where a film that grows is crowded and rough. Energies are electronic, with no zero-point energy unless they say so. The slab is Rh100, with its lowest 50 atoms held, in a cell of 1.57 nm² by 25 Å, with a dipole correction. Its k-mesh is 2×2 shifted for structures and 3×3 for energies, which are extrapolated from a Gaussian smearing of 0.2 eV. Each energy had a search for lower electronic states. rev-vdW-DF2's also tested for a magnet, and the other methods have spin only where it found one. Free molecules and solids were relaxed in rev-vdW-DF2 too, in cells and meshes of their own, and each method has one cutoff for them and the slab. Atoms count as bonded within 1.22 times the sum of their covalent radii plus 0.1 Å, and hollows of different stacking aren't told apart. Wavenumbers are with the slab held still, so by the reduced mass the stretch of a bond to one of its atoms is too low, by up to about half where that atom is much the lighter.", "search": "The learned potential PET-MAD relaxed 112 starts, which were made by docking it at random sites. It then tried 96 changes to the lowest. Another learned potential relaxed 144 more starts. DFT relaxed 4 of the proposed structures.", "known_errors": ["Against 9 binding energies of H, O and small molecules on Ru, Rh and Ir, derived from measurements, the mean absolute error was 0.33 eV (29% of the mean size) in rev-vdW-DF2, 0.49 (43%) in r²SCAN+rVV10, 0.33 (29%) in optB88-vdW and 0.29 (25%) in RPBE. In rev-vdW-DF2, all of them were too strong. RPBE's error is mostly that of NH₃ and two alkanes, which it binds too weakly or not at all. In rev-vdW-DF2, 7 differences between them of over 0.2 eV (0.61 on average) were 25% off, and 100% had the right sign. So rev-vdW-DF2 missed our pass mark (0.2 eV and 25%, with differences under 50% off and 85% right in sign). Trends between faces are barely tested. No measured case had a halogen, a precursor or a large ligand, or was on Mo or a compound.", "In all 26 whole reactions that were checked against tabulated enthalpies (of metal halides, carbonyls and RuO₄), all four methods put the way from the gaseous precursor to the film too far uphill, by a mean 1.6 to 1.9 eV a molecule (47% to 57% of the mean size). Their spread doesn't show this error, and how it's shared among the steps is unknown.", "A random 75 early fragments were searched again, about three times as hard and from another seed. In rev-vdW-DF2 that found a state over 0.1 eV lower (3% of a mean formation energy) in 6 of them, by at most 0.8 eV. The larger ones among them had had about 50 to 65 starts on PET-MAD, where later ones have 112."], "first_starts_that_became_something_else_on_PET-MAD": {"Rh(CH3NC(CH3)NCH2)(CO)* + CO*": 13}, "formation_energy_eV": {"reaction": "Rh(solid) + 6 CH4(g) + 2 NH3(g) + 2 H2O(g) → Rh(CH3NC(CH3)NCH2)(CO)2* + 13 H2(g)", "rev-vdW-DF2": 5.84, "r²SCAN+rVV10": 6.42, "optB88-vdW": 5.63, "RPBE": 9.33, "range": "3.70 eV, 54% of their mean size (0.79 eV without RPBE)", "signs": "agree"}, "in_rev-vdW-DF2": {"bonded": "Rh to 3 Rh; N to 1 Rh (×2); C to 1 Rh (×2); C to 3 Rh", "bonds_to_the_slab_Å": {"Rh1–Rh(s)": [2.57, 2.62, 2.78], "N5–Rh(s)": [2.1], "C6–Rh(s)": [2.36], "N11–Rh(s)": [2.23], "C16–Rh(s)": [1.98], "C18–Rh(s)": [2.03, 2.06, 2.08]}, "own_bonds_Å": {"Rh1–C2": 2.09, "C2–N5": 1.41, "N5–C6": 1.38, "C6–C7": 1.5, "Rh1–N11": 2.13, "C6–N11": 1.38, "N11–C12": 1.47, "Rh1–C16": 2.04, "C16–O17": 1.18, "C18–O19": 1.23}, "bader_charge_e": -0.61, "bader_charges_e": {"Rh1": 0.49, "C2": 0.24, "N5": -0.97, "C6": 0.75, "C7": 0.02, "N11": -0.99, "C12": 0.3, "C16": 0.82, "O17": -1.08, "C18": 0.61, "O19": -1.08}, "work_function_eV": {"clean": 5.42, "with_it": 4.87}, "d_band_centre_of_the_bonded_atoms_when_clean_eV": -1.77, "largest_move_of_a_slab_atom_Å": 0.28, "wavenumbers_cm-1": "52 74 83 109 147 153 165 182 189 194 204 211 229 238 259 284 342 357 362 370 374 405 411 440 462 507 545 606 665 770 927 964 996 1043 1073 1091 1117 1142 1278 1302 1348 1375 1386 1407 1407 1427 1432 1522 1805 2691 2908 2911 2961 2976 2988 3024 3028", "poses_and_their_eV_above_it_on_the_structures_mesh": [["Rh to 3 Rh; N to 1 Rh (×2); C to 1 Rh (×2); C to 3 Rh", 0.0], ["Rh to 3 Rh; C to 1 Rh (×2); N to 2 Rh; N to 1 Rh", 0.05], ["Rh to 3 Rh; C to 1 Rh (×3); N to 1 Rh (×2)", 0.17]], "structure_Å": "Rh1 0.00 0.00 2.14; C2 1.59 -1.32 2.47; H3 1.35 -1.11 3.55; H4 1.50 -2.39 2.26; N5 2.85 -0.79 2.11; C6 2.92 0.58 2.32; C7 4.16 1.12 2.97; H8 4.04 1.04 4.06; H9 4.36 2.17 2.72; H10 5.02 0.51 2.68; N11 1.71 1.25 2.33; C12 1.63 2.53 3.05; H13 0.68 3.02 2.79; H14 1.64 2.35 4.14; H15 2.46 3.21 2.79; C16 -1.56 -1.31 2.23; O17 -2.06 -1.89 3.13; C18 -1.75 2.07 1.36; O19 -1.56 1.84 2.55; Rh(s) 0.90 -1.08 -0.06; Rh(s) -0.42 1.29 -0.03; Rh(s) -1.75 -1.09 0.27; Rh(s) 3.59 -1.08 0.16; Rh(s) 2.28 1.34 0.18; Rh(s) -1.78 3.66 0.10; Rh(s) -3.16 1.28 0.08"}, "notes_on_the_results": {"doubts": ["It has a ligand that touches its Rh only by another atom than the usual C, which is 2.82 Å away."]}, "run_times": ["a search for a fragment's poses with the learned potential PET-MAD (119 atoms): 1,095 s on 16 vCPUs (AMD EPYC).", "relaxations with a learned potential, and not DFT (119 atoms): 30 s on one shared H100.", "rev-vdW-DF2 relaxation of a slab, 5 runs (100 to 119 atoms): 59 to 845 s each on 16 vCPUs (AMD EPYC, Intel Xeon).", "rev-vdW-DF2 single point on a slab, with a search for lower electronic states, 4 runs (100 to 119 atoms): 37 to 1,599 s each on 16 vCPUs (AMD EPYC).", "r²SCAN+rVV10 single point on a slab, with a search for lower electronic states, 2 runs (100 to 119 atoms): 348 to 352 s each on 16 vCPUs (AMD EPYC).", "optB88-vdW single point on a slab, with a search for lower electronic states, 2 runs (100 to 119 atoms): 75 to 207 s each on 16 vCPUs (AMD EPYC, Intel Xeon).", "RPBE single point on a slab, with a search for lower electronic states, 2 runs (100 to 119 atoms): 57 to 270 s each on 16 vCPUs (AMD EPYC, Intel Xeon).", "rev-vdW-DF2 force constants of an adsorbate by finite differences in the DFT code, 4 runs (119 atoms): 1,240 to 2,065 s each on 16 vCPUs (AMD EPYC, Intel Xeon)."]}